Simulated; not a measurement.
{"material": "amorphous As₃₅Ge₃₄S₃₁", "family": "infrared chalcogenide glasses", "design": {"base": "S", "second": "Ge", "second_percent": 34, "third": "As", "third_percent": 35, "fourth": null, "fourth_percent": 0}, "nominal_atomic_percent": {"As": 35.0, "Ge": 34.0, "S": 31.0}, "method": "One cell of this glass, which learned potentials quenched from the melt and DFT then relaxed. One cell's values scatter about the glass's. The melts were cooled under a load, which was chosen to bring six trial glasses near their measured densities. So fast a quench leaves more disorder than a real glass has, and the composition may really crystallise or unmix. The cells were relaxed in r²SCAN+rVV10 at one k-point, without spin, first by VASP and then more tightly by our DFT code, which moved this cell's atoms by up to 0.07 Å. The density, the neighbours, the spectrum and HSE06's levels are our DFT code's, of the cells as it left them. The moduli, the formation energy and any dielectric constant are VASP's, of the cells as VASP had left them. A cell counts as relaxed if no force is over 0.15 eV/Å. A learned potential proposes how the ions follow a strain or a field, and directions in which it slides are pinned. That can leave one cell's modulus a fifth too high. The moduli are Voigt's averages, an upper bound. Neighbours are counted within 0.4 Å of the sum of their covalent radii but not across four-membered rings, and their means are over the atoms. The mean bond length averages each kind of bond's median. The formation energy is from the elements' crystals and molecules, whose runs had their own cutoff and k-meshes, with no correction. The electrons' responses are plain r²SCAN's. The spectrum is our DFT code's, of independent electrons on a 2×2×2 mesh, with the empty bands raised by HSE06's shift. Tauc's line is fitted where α is 100,000 to 400,000 per cm. The index is at 1550 nm, from that spectrum alone. The index leaves out the defects' absorption, below the Tauc gap or under 0.25 eV in r²SCAN. From that cut up to the foot of the range of Tauc's fit, or to 0.2 eV above the cut if that is higher, ε₂ is capped by a curve of Tauc's form, (1 − cut/E)², which is scaled to meet the spectrum there, so that ε₂ falls to zero with no step. That shape is a choice. The cut, and the share of ε₂ that the cap keeps, are the whole glass's. A nearly gapless cell's index can be a fifth from the others'. In plain r²SCAN this cell's gap is 0.34 eV at Γ, but 0.06 eV on the spectrum's mesh, so a gap at Γ overstates its band gap.", "check_against_measurements": {"summary": "Against measurements on chalcogenide films and glasses, this method's mean error, and its root-mean-square error in a change, were: density 3% low and 4% (32 cases, and 1 with no value); Young's modulus 14% low and 20% (32 cases); index 7% high and 11% (18 cases); dielectric constant κ 4% high and 24% (8 cases, and 2 with no value); Tauc gap 22% low and 29% (27 cases). Over amorphous materials of all sorts, they were 1% high and 2% for 50 bond lengths, and 1% high and 13% for 53 coordination numbers. Between like materials the Tauc gap did no better than predicting no change. There were too few cases to judge dielectric constant κ. No formation energy or thermal conductivity was compared. The check didn't have the cap on the spectrum, or our DFT code's relaxation, spectra and levels, so the errors with those are untested.", "properties": {"density": {"bar": "met", "least_change_taken_as_resolved": "10%"}, "Young's modulus": {"bar": "missed, with an error in a change of 20%, against a bar of 13% and 44% for predicting no change", "least_change_taken_as_resolved": "22%"}, "refractive index": {"bar": "missed, with an error in a change of 11%, against a bar of 3.5% and 22% for predicting no change", "least_change_taken_as_resolved": "13%"}, "mean bond length": {"bar": "missed, with an error in a change of 2.7% among films, against a bar of 2% and 22% for predicting no change", "least_change_taken_as_resolved": "4%"}, "mean coordination number": {"bar": "missed, with an error in a change of 13% (15% among films), against a bar of 10% and 69% for predicting no change", "least_change_taken_as_resolved": "17%"}}, "failed": {"Tauc gap, between like materials": "an error in a change of 29%, against a bar of 9% and 24% for predicting no change"}}, "atoms_in_the_cell": {"As": 36, "Ge": 35, "S": 32}, "density_g_per_cm3": 4.112, "youngs_modulus_gpa": null, "mean_coordination": 3.068, "mean_bond_length_angstrom": 2.398, "formation_energy_ev_per_atom": -0.055, "refractive_index": 3.428, "tauc_gap_ev": 0.723, "bulk_modulus_gpa": null, "shear_modulus_gpa": null, "hse06_gap_between_levels_at_gamma_ev": 0.471, "failures": ["It gave no response to a field. As VASP had left it, its ε∞ was very uneven or far too large, as a level in the gap can make it, and is left out."], "structure_from_the_learned_potential": {"cubic_cell_side_angstrom": 13.643, "positions_angstrom": {"As": [[1.753, 9.497, 5.026], [12.244, 8.77, 10.277], [0.598, 9.283, 13.271], [11.618, 6.424, 0.095], [9.33, 12.872, 5.732], [1.647, 9.231, 7.569], [9.622, 6.574, 3.809], [9.327, 5.748, 13.142], [3.433, 10.942, 8.073], [8.789, 9.658, 8.904], [2.774, 0.939, 2.792], [0.028, 5.843, 10.159], [7.953, 2.138, 13.315], [11.399, 1.254, 5.527], [0.101, 1.907, 5.233], [2.905, 3.55, 13.616], [1.333, 6.981, 0.149], [8.937, 8.02, 7.036], [11.086, 1.201, 2.383], [2.458, 7.209, 4.545], [3.426, 2.899, 11.303], [11.365, 3.383, 8.402], [12.738, 4.767, 12.219], [13.417, 5.794, 6.079], [11.039, 10.611, 9.218], [11.128, 5.034, 6.578], [10.999, 4.779, 2.782], [12.672, 2.521, 1.036], [5.418, 3.449, 3.494], [5.903, 0.816, 0.251], [12.716, 11.75, 0.391], [11.379, 13.266, 12.559], [3.882, 10.707, 4.569], [11.769, 6.804, 8.937], [7.46, 9.449, 5.574], [10.442, 3.845, 11.847]], "Ge": [[6.313, 11.946, 1.239], [4.29, 7.381, 6.224], [9.081, 7.956, 1.647], [5.595, 8.601, 0.925], [11.312, 8.302, 3.852], [6.749, 7.169, 11.418], [8.153, 11.205, 7.105], [1.201, 1.961, 10.678], [2.417, 12.335, 9.882], [7.231, 6.538, 7.996], [10.627, 3.442, 4.8], [0.941, 3.716, 6.683], [11.956, 8.597, 12.68], [0.788, 2.395, 2.796], [9.636, 1.667, 7.487], [3.141, 12.439, 6.13], [4.236, 5.528, 13.225], [5.175, 9.635, 6.373], [13.172, 5.556, 3.653], [11.38, 11.637, 5.037], [0.105, 3.606, 9.094], [9.704, 0.531, 0.477], [12.103, 12.557, 2.763], [13.503, 1.037, 12.789], [3.796, 2.079, 4.777], [10.174, 11.44, 11.364], [0.832, 13.171, 5.492], [7.764, 13.362, 9.744], [2.875, 7.668, 2.09], [1.125, 9.297, 10.67], [4.84, 0.887, 11.64], [10.156, 5.041, 9.769], [7.554, 2.285, 3.343], [4.395, 2.326, 1.541], [8.062, 13.423, 3.581]], "S": [[8.192, 3.446, 1.479], [6.572, 12.474, 8.09], [1.893, 0.662, 8.959], [10.417, 9.736, 2.479], [0.465, 11.553, 10.582], [0.974, 12.999, 0.167], [8.087, 4.649, 8.898], [6.48, 1.496, 10.202], [9.892, 0.179, 9.304], [2.754, 7.286, 7.902], [8.386, 3.391, 5.066], [6.063, 9.012, 12.453], [5.832, 5.744, 6.422], [7.985, 12.015, 11.531], [8.731, 12.379, 1.567], [12.84, 12.307, 6.706], [4.52, 0.559, 6.267], [3.939, 12.498, 11.58], [3.7, 9.672, 1.359], [11.648, 9.479, 5.724], [0.631, 12.507, 3.371], [5.985, 12.609, 3.442], [8.978, 7.16, 11.387], [1.391, 4.571, 2.827], [5.861, 7.609, 9.453], [2.995, 7.051, 12.23], [6.141, 5.133, 12.154], [7.124, 9.124, 2.382], [4.895, 6.455, 1.592], [13.305, 7.676, 2.933], [10.198, 9.976, 13.067], [3.092, 3.784, 6.152]]}}, "structure_relaxed_by_dft": {"cubic_cell_side_angstrom": 13.626, "positions_angstrom": {"As": [[1.813, 9.488, 4.969], [12.27, 8.77, 10.293], [0.539, 9.414, 13.367], [11.507, 6.551, 0.148], [9.417, 12.754, 5.911], [1.757, 9.203, 7.504], [9.567, 6.622, 3.887], [9.26, 5.843, 13.086], [3.607, 10.729, 8.2], [8.836, 9.579, 8.933], [2.742, 0.952, 2.721], [0.069, 5.769, 10.26], [7.879, 2.214, 13.266], [11.467, 1.307, 5.3], [0.203, 1.853, 5.363], [2.79, 3.581, 13.491], [1.308, 7.033, 0.134], [9.021, 7.949, 7.024], [10.92, 0.696, 2.749], [2.497, 7.185, 4.474], [3.232, 2.801, 11.198], [11.387, 3.261, 8.351], [12.696, 4.798, 12.366], [13.349, 5.759, 6.03], [11.053, 10.608, 9.245], [11.077, 5.01, 6.594], [10.911, 4.785, 2.738], [12.323, 2.301, 1.662], [5.334, 3.465, 3.433], [5.819, 0.892, 0.233], [12.781, 11.999, 0.143], [11.329, 13.553, 12.374], [3.921, 10.694, 4.458], [11.844, 6.742, 9.005], [7.597, 9.406, 5.545], [10.434, 3.89, 11.895]], "Ge": [[6.196, 12.017, 1.311], [4.389, 7.354, 6.097], [9.175, 8.009, 1.702], [5.591, 8.575, 0.823], [11.27, 8.337, 3.976], [6.716, 7.193, 11.273], [8.178, 11.129, 7.168], [1.056, 1.637, 10.546], [2.393, 12.319, 9.712], [7.281, 6.481, 7.91], [10.547, 3.502, 4.774], [0.948, 3.743, 6.767], [11.927, 8.682, 12.701], [0.726, 2.352, 2.962], [9.506, 1.393, 7.318], [3.333, 12.331, 6.199], [4.162, 5.534, 13.05], [5.243, 9.63, 6.256], [13.093, 5.54, 3.603], [11.526, 11.532, 5.275], [0.106, 3.538, 9.143], [9.64, 0.561, 0.451], [12.162, 12.1, 2.811], [13.47, 1.419, 12.968], [3.79, 2.029, 4.726], [10.192, 11.551, 11.386], [0.977, 13.067, 5.605], [7.656, 13.326, 9.791], [2.877, 7.677, 2.032], [1.133, 9.485, 10.839], [4.709, 0.869, 11.619], [10.202, 4.943, 9.721], [7.474, 2.257, 3.285], [4.294, 2.398, 1.46], [8.274, 13.408, 3.492]], "S": [[8.086, 3.515, 1.452], [6.559, 12.4, 8.09], [2.168, 0.687, 8.745], [10.294, 9.867, 2.726], [0.428, 11.692, 10.644], [1.035, 13.264, 0.158], [8.109, 4.607, 8.867], [6.378, 1.474, 10.212], [9.737, 0.375, 9.428], [2.795, 7.203, 7.744], [8.329, 3.335, 5.084], [5.917, 8.994, 12.309], [5.894, 5.673, 6.329], [7.94, 11.905, 11.494], [8.587, 12.367, 1.316], [12.973, 12.277, 6.889], [4.637, 0.57, 6.209], [3.973, 12.419, 11.416], [3.735, 9.675, 1.331], [11.731, 9.361, 5.918], [0.697, 12.486, 3.446], [6.184, 12.506, 3.549], [8.941, 7.25, 11.327], [1.254, 4.538, 2.661], [5.883, 7.623, 9.287], [2.915, 7.131, 12.151], [6.07, 5.156, 11.968], [7.14, 9.081, 2.258], [4.85, 6.459, 1.469], [13.211, 7.702, 2.957], [10.261, 10.115, 13.131], [3.043, 3.8, 5.999]]}}, "structure_as_vasp_had_left_it": {"cubic_cell_side_angstrom": 13.636, "positions_angstrom": {"As": [[1.818, 9.494, 4.972], [12.289, 8.781, 10.302], [0.523, 9.437, 13.397], [11.507, 6.552, 0.156], [9.405, 12.721, 5.887], [1.745, 9.21, 7.512], [9.581, 6.615, 3.892], [9.261, 5.843, 13.094], [3.587, 10.747, 8.222], [8.852, 9.559, 8.951], [2.754, 0.948, 2.724], [0.073, 5.791, 10.283], [7.902, 2.224, 13.264], [11.474, 1.294, 5.318], [0.201, 1.852, 5.382], [2.791, 3.597, 13.49], [1.31, 7.049, 0.142], [9.038, 7.935, 7.025], [10.92, 0.702, 2.747], [2.503, 7.187, 4.484], [3.269, 2.851, 11.187], [11.4, 3.255, 8.365], [12.705, 4.803, 12.383], [13.36, 5.767, 6.039], [11.063, 10.614, 9.249], [11.089, 5.01, 6.603], [10.926, 4.778, 2.742], [12.337, 2.281, 1.648], [5.332, 3.488, 3.429], [5.829, 0.91, 0.219], [12.77, 11.986, 0.175], [11.342, 13.554, 12.378], [3.934, 10.7, 4.469], [11.86, 6.75, 9.014], [7.604, 9.397, 5.554], [10.444, 3.89, 11.904]], "Ge": [[6.179, 12.045, 1.298], [4.394, 7.363, 6.111], [9.187, 8.008, 1.7], [5.605, 8.59, 0.828], [11.29, 8.332, 3.97], [6.727, 7.204, 11.28], [8.189, 11.11, 7.185], [1.084, 1.698, 10.568], [2.357, 12.351, 9.711], [7.292, 6.473, 7.916], [10.559, 3.494, 4.783], [0.952, 3.75, 6.78], [11.931, 8.683, 12.712], [0.725, 2.337, 2.97], [9.503, 1.337, 7.28], [3.335, 12.337, 6.206], [4.164, 5.558, 13.067], [5.248, 9.642, 6.291], [13.11, 5.532, 3.609], [11.534, 11.53, 5.279], [0.1, 3.565, 9.157], [9.649, 0.552, 0.445], [12.166, 12.119, 2.823], [13.513, 1.38, 12.976], [3.799, 2.034, 4.731], [10.195, 11.553, 11.39], [0.978, 13.077, 5.616], [7.671, 13.329, 9.785], [2.88, 7.696, 2.041], [1.136, 9.522, 10.865], [4.722, 0.898, 11.611], [10.215, 4.945, 9.727], [7.472, 2.274, 3.264], [4.296, 2.41, 1.456], [8.266, 13.431, 3.473]], "S": [[8.1, 3.534, 1.431], [6.564, 12.389, 8.095], [2.104, 0.71, 8.739], [10.323, 9.865, 2.711], [0.391, 11.716, 10.646], [1.033, 13.217, 0.171], [8.119, 4.598, 8.877], [6.398, 1.479, 10.197], [9.761, 0.345, 9.408], [2.789, 7.216, 7.758], [8.334, 3.327, 5.082], [5.936, 9.01, 12.319], [5.892, 5.668, 6.34], [7.943, 11.918, 11.503], [8.581, 12.368, 1.31], [12.979, 12.279, 6.896], [4.633, 0.575, 6.229], [3.926, 12.474, 11.433], [3.747, 9.695, 1.339], [11.761, 9.357, 5.912], [0.695, 12.506, 3.45], [6.161, 12.547, 3.536], [8.956, 7.249, 11.33], [1.264, 4.522, 2.674], [5.891, 7.627, 9.289], [2.919, 7.166, 12.173], [6.076, 5.168, 11.986], [7.158, 9.09, 2.269], [4.858, 6.473, 1.477], [13.232, 7.695, 2.951], [10.252, 10.111, 13.135], [3.052, 3.802, 6.014]]}}, "notes_on_the_results": {"why_null": "Values of youngs_modulus_gpa, bulk_modulus_gpa and shear_modulus_gpa that aren't known to be sound are left out."}, "run_times": ["melt and quench on a learned NEP in LAMMPS, and an anneal on PET-MAD-S 1.6, 6 runs (97 to 103 atoms): 953 to 1,072 s each on 4 vCPUs (Intel Xeon).", "r²SCAN+rVV10 relaxation in our DFT code, 6 runs (97 to 103 atoms): 48 to 70 s each on 8 vCPUs (AMD EPYC).", "r²SCAN optical spectrum and HSE06 levels in our DFT code, 6 runs (97 to 103 atoms): 76 to 224 s each on 16 vCPUs (AMD EPYC)."]}